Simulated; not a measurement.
{"formula": "HfIrSn", "space_group": "P-62m", "property": "surface energy and work function", "of": {"face": "(0 0 0 1)", "terminations": ["Hf3Ir, with Ir2Sn3 at 1.85 Å beneath it as cut", "Ir2Sn3, with Hf3Ir at 1.85 Å beneath it as cut"]}, "method": {"name": "r²SCAN on a slab", "program": "dft", "known_error": "In our r²SCAN tests, work functions were 0.2 eV too low on average and up to 0.7 (37 faces of 16 crystals), and five elements' mean surface energies within 21% of measurement; compounds' are untested."}, "notes": ["The surface stress is rough: in our test on one face of a metal, it went from 0.8 to 1.9 N/m with the mesh and the thickness.", "The cut breaks 19.5 Hf–Sn (3.08 to 3.15 Å), 13.0 Hf–Ir (2.91 Å), 6.5 Hf–Hf (3.70 Å) and 6.5 Ir–Sn (2.69 Å) bonds per nm², for the two new faces together.", "The slab's two sides differ, so its energy and stress are their means, and any pair of numbers is in the order of the terminations.", "The slab is bare and stoichiometric. A learned potential (PET-OMat) chose its cut and starting positions, from which r²SCAN relaxed it, with its middle held. A reconstruction may have been missed, and no other thickness was tried.", "The values leave out spin–orbit coupling.", "The remaining notes are on the crystal's structure and ground state.", "A real form can lie above another if it is made at high pressure or temperature. DFT can also misrank two forms, as r²SCAN puts rutile above anatase, and hcp Co above bcc."], "caution": "Some of these results are doubtful; see the notes after them.", "structure": {"cell": {"a": 7.302, "c": 3.697}, "sites": [["Hf", "3f", 0.3945, 0, 0], ["Ir", "1a", 0, 0, 0], ["Ir", "2d", "1/3", "2/3", 0.5], ["Sn", "3g", 0.7326, 0, 0.5]], "relaxed_in": "r²SCAN", "starting_structure": "a calculated one from the Materials Project", "slab": {"atoms": 27, "thickness_A": 11.1, "surface_cell": {"a": 7.3, "b": 7.3, "gamma": 120.0}}}, "values": {"mean_surface_energy_J_per_m2": 1.83, "work_function_eV": [3.69, 4.62], "mean_tensile_surface_stress_averaged_over_directions_N_per_m": 0.5, "outer_atoms_move_out_from_slab_middle_A": [{"Hf": -0.07, "Ir": -0.01}, {"Ir": -0.51, "Sn": 0.09}]}, "ground_state": {"method": "r²SCAN", "program": "dft", "energy_above_hull_meV_per_atom": 43, "magnetic_order": "none"}, "notes_on_the_results": {"notes": ["Relaxed in a learned potential, the crystal itself gains a little by distorting, which may have lowered this surface energy by up to 0.08 J/m².", "The remaining notes are on the crystal's structure and ground state.", "The crystal lies 43 meV per atom above another structure of this formula, one from OQMD in space group F-43m."]}, "run_times": {"this_property": ["The learned potential PET-OMat, first guess at the structure, which DFT may not use (9 atoms): 8 s on 4 vCPUs (AMD EPYC).", "The learned potential PET-OMat, screening and relaxations of candidate slabs, 3 runs (at most 112 atoms): from 32 s (1 face) to 5.5 min (11 faces) on 16 vCPUs (AMD EPYC), summing to 6.9 min.", "r²SCAN relaxation in a fixed cell, 3 runs (cell with vacuum): from 29 s (18 atoms, 50 k-points, 5 steps) to 2.3 min (36 atoms, 25 k-points, 8 steps) on 16 vCPUs (AMD EPYC), summing to 3.3 min.", "r²SCAN single point, 3 runs (cell with vacuum): from 26 s (27 atoms, 64 k-points) to 1.7 min (36 atoms, 49 k-points) on 16 vCPUs (AMD EPYC), summing to 2.7 min.", "r²SCAN single point, 3 runs (9 atoms): from 48 s (1,152 k-points) to 2.5 min (1,320 k-points) on 4 vCPUs (AMD EPYC), summing to 5.8 min.", "Together these used 3.9 vCPU-hours.", "These runs were for 3 cuts of its faces together."]}}